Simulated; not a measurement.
{"material": "amorphous SiO₂/largely crystalline HfO₂ with an oxide layer of Tb, at 10.9×10¹⁴ cations/cm²", "family": "thinner and thicker dipole layers between amorphous silica and largely crystalline hafnia", "design": {"dopant": "Tb", "codopant": null, "share": 50, "cations": 12}, "added_cations_1e14_per_cm2": {"Tb": 10.88}, "method": "Learned potentials made this structure. NEP89 quenched the two films, and PET-MAD relaxed them, and then, with every mass set to 25 u, melted the middle of the stack at 5000 K, held it at 3200 K for 4.5 ps, cooled it to 1400 K in 9 ps and then to 100 K, and relaxed it. r²SCAN in our DFT code at 500 eV (PAW, Γ point, dipole correction) then relaxed it for up to 12 steps, towards 0.12 eV/Å. Atoms tagged 0 stayed where the potentials put them, and those tagged 2 moved as one body. The undoped stacks' and crystalline oxides' values were calculated beforehand in our DFT code, with the same PAW files. A threshold shift is the vacuum step of a blank, which is the same stack with a layer of HfO₂, less this stack's. The learned potential is poor for open 4f shells, so it melted Y in place of Tb, and only the DFT relaxation tells the two apart. There Tb is trivalent, with its 4f electrons held in the core, so their levels are left out of the gap. The blank's layer has as many cations as this one. What HSE06 adds to the blank is taken from a blank with eight. No cell was tested for whether bonds still join the silica to the hafnia.", "check_against_measurements": "At this dose the method failed its check. With La, Al and Y, mean shifts from the blank were 0.37 V off, where predicting no shift gives 0.29, though the three came out in the measured order. From the stack with no layer, which wasn't the check's zero, they were 0.20 V off. The measured values were interpolated or scaled from other doses, and the other elements and quantities are unchecked at this one. No measured shift was compared for Tb.", "limits": "There is no silicon channel, gate metal or fixed charge, and the layer was put at the interface by hand. The potentials have no explicit long-range electrostatics. PET-MAD's energies favour large dipoles more than r²SCAN's do, so it probably exaggerates differences between layers. The slab's free faces can set its gap. The melt's height is fixed by an assumed volume for each oxide, which the added thickness mostly repeats.", "note": "This is one small glass. Its step scatters from glass to glass by 0.6 to 1.2 V, depending on the layer, so only the mean of many is a prediction. A state's shares are as our DFT code divides it among the atoms, and another division would give other shares.", "caution": "Some of these results are doubtful; see the notes after them.", "zero_of_the_shifts": "The blank only adds HfO₂ to HfO₂, which should shift nothing, yet its vacuum step lies 0.41 ± 0.05 V from that of the stack with no layer, for an unknown cause. So the zero of these shifts is unsure by about that much, and those from the blank were mostly more negative than the measured ones.", "threshold_shift_of_all_cells_V": {"mean": -0.633, "standard_error": 0.089, "cells": 128, "mean_from_the_stack_with_no_layer": -0.223}, "r2SCAN": {"vacuum_step_hafnia_less_silica_eV": -0.624, "slab_gap_eV": 4.238, "highest_filled_state_shares": {"O": 0.95, "Si": 0.0, "Hf": 0.04, "Tb": 0.01}, "lowest_empty_state_shares": {"O": 0.64, "Si": 0.09, "Hf": 0.07, "Tb": 0.2}, "threshold_shift_V": -1.169, "largest_force_left_eV_per_angstrom": 0.111, "dopants": {"Tb": {"effective_coordination_number": 5.19, "oxygen_bond_angstrom": 2.269, "share_of_its_oxygens_on_Si": 0.32, "share_of_its_oxygens_on_Hf": 0.66}}, "Si_O_Si_bridges": 41, "oxygens_on_one_Si": 14, "O_O_bonds": 0}, "structure_from_the_learned_potentials": {"cell_angstrom": [10.5, 10.5, 31.0], "elements": "O O O O O O Si Si Si O O O Si O Si Si Si Si O O O O O Si O O O Si O O Si O O O Si O O O Si O O Si O O O O O Si Si O Si O O O O O Si O O Si O Si O Si Si Si O O Si O O O O Hf Hf O Hf Hf O O Hf O O O Hf O O O O O O O Hf O Hf O O O O O Hf Hf O O O Hf Hf Hf O Hf O Hf O O O Hf O Hf O O O O O Hf O O O O O Hf O O Hf O Hf O O O Hf O O Hf Hf O O Tb O Tb O Tb O Tb O O O Tb O O Tb Tb O O O Tb O O Tb Tb O Tb O O O Tb", "tags": "110011000000110100011000011101011011011011000001000010111000010101010111122221121222212121222121212221222112111121121212212111122212111111112212111111111111111111111111111111", "positions_angstrom": [[2.672, 4.893, 14.337], [2.341, 5.522, 10.584], [2.245, 6.961, 6.215], [9.739, 0.756, 5.428], [0.505, 1.163, 11.176], [6.67, 0.152, 10.824], [4.377, 3.445, 6.996], [8.325, 4.834, 6.776], [2.793, 5.748, 7.143], [3.972, 4.904, 6.364], [1.731, 2.239, 9.066], [9.006, 8.667, 5.756], [5.139, 8.401, 16.314], [5.802, 9.233, 14.952], [6.05, 4.673, 9.004], [6.749, 1.093, 12.186], [5.438, 9.182, 6.832], [8.047, 7.608, 6.553], [8.058, 1.578, 7.199], [2.685, 2.504, 11.732], [3.472, 7.815, 10.626], [2.16, 9.079, 7.965], [0.265, 2.458, 7.005], [9.608, 6.411, 8.787], [4.755, 3.789, 8.556], [7.159, 4.341, 10.158], [3.463, 0.416, 14.645], [0.694, 10.105, 11.511], [3.973, 8.956, 6.157], [6.39, 5.279, 12.688], [6.451, 1.424, 7.076], [8.63, 4.074, 12.558], [3.691, 9.156, 19.814], [10.213, 9.863, 7.635], [0.777, 5.302, 11.051], [0.516, 3.724, 10.889], [1.187, 9.284, 5.558], [5.169, 5.801, 9.958], [5.118, 0.233, 14.668], [9.506, 5.06, 7.889], [9.953, 5.985, 10.328], [1.345, 5.814, 14.099], [5.422, 9.258, 8.475], [1.712, 4.614, 7.615], [3.032, 2.526, 6.882], [6.487, 8.022, 6.426], [5.645, 2.652, 6.364], [3.618, 6.35, 9.989], [9.346, 2.083, 6.339], [3.34, 6.514, 8.455], [2.411, 8.58, 6.429], [6.914, 4.845, 7.623], [5.541, 0.743, 13.208], [8.411, 7.38, 8.162], [0.486, 9.332, 10.124], [8.102, 0.861, 13.08], [1.471, 2.412, 10.701], [0.404, 7.352, 8.558], [8.251, 6.157, 5.839], [1.647, 2.975, 7.637], [6.047, 0.08, 6.273], [3.651, 9.207, 11.417], [5.942, 1.275, 8.609], [7.173, 4.14, 11.812], [10.173, 9.781, 6.014], [5.576, 0.003, 9.573], [8.738, 3.546, 5.855], [2.229, 9.76, 12.056], [0.667, 8.96, 8.579], [3.941, 9.364, 16.757], [4.004, 1.164, 18.839], [6.282, 8.232, 17.416], [2.074, 4.069, 21.929], [2.048, 4.296, 24.04], [9.045, 4.29, 24.046], [0.296, 0.154, 23.748], [0.301, 6.879, 25.141], [7.307, 2.47, 21.388], [7.303, 6.313, 19.487], [7.299, 5.405, 23.761], [3.649, 1.032, 16.914], [7.299, 0.156, 23.755], [5.55, 5.735, 25.572], [0.28, 2.876, 23.557], [3.797, 1.626, 25.141], [8.983, 9.665, 17.965], [2.046, 0.486, 25.558], [4.76, 6.95, 15.619], [5.544, 2.924, 25.525], [5.014, 6.61, 20.831], [2.056, 8.179, 25.504], [3.815, 8.128, 23.552], [0.292, 1.627, 25.14], [1.73, 0.398, 17.235], [3.806, 6.881, 25.14], [7.449, 8.998, 19.807], [9.052, 8.176, 25.518], [9.007, 3.95, 21.822], [2.052, 5.739, 25.564], [2.039, 2.926, 25.507], [5.551, 9.541, 24.036], [0.253, 7.99, 21.456], [9.048, 0.481, 25.566], [3.8, 0.156, 23.746], [5.556, 8.177, 25.516], [9.017, 10.402, 20.09], [8.15, 7.806, 18.054], [5.55, 4.29, 24.049], [5.404, 1.485, 21.427], [3.821, 2.711, 21.482], [8.929, 1.74, 16.264], [8.992, 5.133, 19.945], [5.542, 0.481, 25.564], [7.842, 4.001, 15.285], [9.275, 6.593, 21.414], [7.295, 1.627, 25.148], [9.18, 1.432, 21.557], [9.047, 9.54, 24.039], [2.016, 9.216, 21.967], [9.054, 5.734, 25.57], [3.805, 2.877, 23.56], [2.14, 5.447, 17.957], [3.803, 5.403, 23.756], [10.187, 0.505, 17.129], [5.538, 4.584, 17.811], [5.616, 4.014, 21.814], [7.322, 3.774, 19.832], [9.038, 2.924, 25.524], [7.293, 2.874, 23.563], [2.049, 9.545, 24.032], [9.082, 9.254, 21.904], [0.297, 5.402, 23.755], [2.086, 5.103, 19.972], [10.39, 1.171, 19.125], [0.275, 2.679, 21.455], [0.369, 4.11, 19.977], [0.268, 9.216, 19.932], [5.479, 9.154, 21.871], [3.715, 8.073, 21.422], [7.392, 1.168, 19.754], [0.295, 8.127, 23.555], [7.303, 6.881, 25.147], [5.677, 4.995, 19.799], [7.305, 8.125, 23.558], [4.184, 10.372, 10.41], [5.564, 7.172, 13.496], [10.231, 9.705, 15.535], [3.768, 4.966, 16.523], [0.083, 5.043, 14.875], [8.483, 5.705, 14.198], [1.522, 7.312, 14.68], [8.621, 9.441, 14.125], [3.346, 2.87, 16.139], [8.761, 6.954, 16.309], [9.119, 4.353, 17.978], [9.295, 2.549, 14.178], [9.826, 6.755, 18.857], [0.795, 1.73, 14.308], [1.993, 0.052, 19.599], [1.583, 9.531, 14.484], [1.984, 6.818, 20.926], [6.512, 2.648, 11.883], [5.554, 1.121, 15.955], [2.657, 2.566, 13.914], [4.537, 8.797, 12.664], [7.654, 7.637, 13.596], [7.481, 3.229, 17.217], [5.577, 10.36, 19.881], [2.066, 1.644, 21.128], [7.214, 7.637, 21.425], [0.742, 5.867, 12.572], [3.786, 4.038, 19.908], [10.383, 9.545, 12.791], [10.467, 5.725, 17.06]]}, "structure_after_r2SCAN": {"cell_angstrom": [10.5, 10.5, 31.0], "elements": "O O O O O O Si Si Si O O O Si O Si Si Si Si O O O O O Si O O O Si O O Si O O O Si O O O Si O O Si O O O O O Si Si O Si O O O O O Si O O Si O Si O Si Si Si O O Si O O O O Hf Hf O Hf Hf O O Hf O O O Hf O O O O O O O Hf O Hf O O O O O Hf Hf O O O Hf Hf Hf O Hf O Hf O O O Hf O Hf O O O O O Hf O O O O O Hf O O Hf O Hf O O O Hf O O Hf Hf O O Tb O Tb O Tb O Tb O O O Tb O O Tb Tb O O O Tb O O Tb Tb O Tb O O O Tb", "tags": "110011000000110100011000011101011011011011000001000010111000010101010111122221121222212121222121212221222112111121121212212111122212111111112212111111111111111111111111111111", "positions_angstrom": [[2.767, 4.58, 14.03], [2.378, 5.476, 10.541], [2.245, 6.961, 6.215], [9.739, 0.756, 5.428], [0.546, 1.136, 11.244], [6.656, -0.025, 10.763], [4.377, 3.445, 6.996], [8.325, 4.834, 6.776], [2.793, 5.748, 7.143], [3.972, 4.904, 6.364], [1.731, 2.239, 9.066], [9.006, 8.667, 5.756], [5.278, 8.15, 16.028], [6.054, 9.124, 14.833], [6.05, 4.673, 9.004], [6.84, 0.955, 12.074], [5.438, 9.182, 6.832], [8.047, 7.608, 6.553], [8.058, 1.578, 7.199], [2.824, 2.383, 11.59], [3.537, 7.767, 10.684], [2.16, 9.079, 7.965], [0.265, 2.458, 7.005], [9.608, 6.411, 8.787], [4.755, 3.789, 8.556], [7.21, 4.286, 10.053], [3.636, 0.194, 14.569], [0.746, 10.056, 11.542], [3.973, 8.956, 6.157], [6.55, 5.054, 12.579], [6.451, 1.424, 7.076], [8.772, 3.819, 12.28], [3.733, 8.32, 19.253], [10.213, 9.863, 7.635], [0.813, 5.267, 11.002], [0.607, 3.68, 10.934], [1.187, 9.284, 5.558], [5.2, 5.799, 9.969], [5.284, 0.088, 14.615], [9.506, 5.06, 7.889], [9.973, 5.933, 10.302], [1.427, 5.508, 13.95], [5.422, 9.258, 8.475], [1.712, 4.614, 7.615], [3.032, 2.526, 6.882], [6.487, 8.022, 6.426], [5.645, 2.652, 6.364], [3.637, 6.333, 9.98], [9.346, 2.083, 6.339], [3.34, 6.514, 8.455], [2.411, 8.58, 6.429], [6.914, 4.845, 7.623], [5.712, 0.769, 13.23], [8.411, 7.38, 8.162], [0.534, 9.354, 10.114], [8.24, 0.669, 12.825], [1.526, 2.356, 10.688], [0.404, 7.352, 8.558], [8.251, 6.157, 5.839], [1.647, 2.975, 7.637], [6.047, 0.08, 6.273], [3.711, 9.211, 11.403], [5.942, 1.275, 8.609], [7.289, 3.931, 11.656], [10.173, 9.781, 6.014], [5.554, -0.007, 9.544], [8.738, 3.546, 5.855], [2.291, 9.708, 12.065], [0.667, 8.96, 8.579], [4.105, 9.116, 16.533], [3.926, 0.633, 18.745], [6.331, 7.819, 17.176], [2.122, 3.234, 21.361], [2.064, 3.445, 23.483], [9.061, 3.439, 23.489], [0.312, -0.696, 23.192], [0.317, 6.029, 24.584], [7.299, 1.701, 20.866], [7.33, 5.568, 18.96], [7.315, 4.554, 23.204], [3.629, 0.77, 16.78], [7.315, -0.695, 23.198], [5.566, 4.885, 25.016], [0.296, 2.026, 23.0], [3.813, 0.776, 24.584], [8.978, 9.143, 17.6], [2.062, -0.364, 25.001], [4.88, 6.786, 15.202], [5.561, 2.073, 24.969], [5.013, 5.808, 20.315], [2.072, 7.329, 24.948], [3.831, 7.278, 22.996], [0.308, 0.777, 24.583], [1.765, -0.047, 16.873], [3.822, 6.031, 24.584], [7.524, 8.253, 19.432], [9.068, 7.326, 24.961], [9.01, 3.129, 21.225], [2.068, 4.889, 25.007], [2.055, 2.076, 24.95], [5.567, 8.691, 23.48], [0.218, 7.142, 20.889], [9.064, -0.369, 25.009], [3.816, -0.695, 23.19], [5.572, 7.327, 24.959], [9.034, 9.675, 19.747], [8.218, 7.211, 17.716], [5.567, 3.44, 23.492], [5.476, 0.648, 20.972], [3.855, 1.822, 20.852], [8.897, 1.08, 15.776], [9.0, 4.345, 19.447], [5.558, -0.37, 25.007], [7.953, 3.568, 14.891], [9.247, 5.752, 20.969], [7.311, 0.777, 24.591], [9.133, 0.631, 21.204], [9.063, 8.69, 23.482], [2.03, 8.435, 21.375], [9.07, 4.883, 25.013], [3.821, 2.026, 23.003], [2.209, 4.964, 17.605], [3.819, 4.553, 23.199], [10.181, 0.05, 16.878], [5.572, 4.06, 17.277], [5.65, 3.194, 21.243], [7.325, 3.002, 19.23], [9.054, 2.074, 24.967], [7.309, 2.024, 23.006], [2.065, 8.695, 23.476], [9.116, 8.413, 21.408], [0.313, 4.552, 23.198], [2.139, 4.321, 19.553], [10.47, 0.602, 18.944], [0.271, 1.828, 20.844], [0.409, 3.387, 19.438], [0.237, 8.48, 19.422], [5.479, 8.34, 21.318], [3.72, 7.267, 20.891], [7.434, 0.403, 19.27], [0.311, 7.276, 22.998], [7.319, 6.031, 24.591], [5.69, 4.231, 19.286], [7.321, 7.275, 23.001], [4.146, 10.38, 10.358], [5.712, 7.041, 13.122], [10.346, 9.197, 15.412], [3.815, 4.729, 16.152], [0.184, 4.55, 14.528], [8.558, 5.434, 13.939], [1.618, 6.874, 14.79], [8.654, 9.301, 14.065], [3.305, 2.579, 16.003], [8.842, 6.455, 15.971], [9.204, 3.726, 17.467], [9.517, 2.281, 13.866], [9.858, 6.147, 18.54], [0.973, 1.284, 14.192], [2.033, -0.792, 19.289], [1.734, 9.228, 14.492], [1.991, 6.025, 20.492], [6.584, 2.472, 11.641], [5.646, 0.96, 15.954], [2.787, 2.233, 13.765], [4.686, 8.866, 12.601], [7.767, 7.468, 13.386], [7.409, 2.641, 16.712], [5.624, 9.544, 19.357], [2.067, 0.787, 20.802], [7.183, 6.781, 20.929], [0.788, 5.906, 12.49], [3.83, 3.264, 19.341], [10.45, 9.388, 12.756], [10.598, 5.196, 16.736]]}, "notes_on_the_results": {"known_limit": "Where our DFT code holds a lanthanide's 4f shell in the core, it uses pslibrary's PAW files with an added f projector. That projector was set by agreement with VASP, so a repeat in VASP isn't wholly independent. "}, "run_times": ["melt and quench of 2 cells with the learned potential PET-MAD, 64 runs (174 atoms): 2,714 to 5,619 s each on 4 vCPUs (AMD EPYC, Intel Xeon).", "r²SCAN relaxation in our DFT code, 128 runs (174 atoms): 144 to 793 s each on 16 vCPUs (AMD EPYC, Intel Xeon).", "HSE06 single point in our DFT code, 4 runs (174 atoms): 538 to 1,112 s each on 16 vCPUs (AMD EPYC, Intel Xeon)."]}